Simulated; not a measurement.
{"step": "CH3N(CH2)CH2* → CH3NCH2* + CH2*", "face": "Al₃Sc(111)", "about": "Part of a network of reactions for the thermal atomic layer deposition of Al3Sc on itself. The slab was cut from the crystal at rev-vdW-DF2's lattice (a = 4.094 Å), and is 7.3 Å thick, with its lowest 50% of atoms held and Al and Sc outermost. In rev-vdW-DF2 it had the lowest surface energy of 9 endings of 5 low-index faces that aren't polar, each in its smallest cell, at chemical potentials midway between those of the film's equilibria with its two neighbouring solids. In rev-vdW-DF2's tests of this slab with Cl, CO and an adatom, a finer k-mesh than the energies' moved an energy of adsorption by up to 0.03 eV (2.3%), a wider cell (where the site was the same) by 0.04 eV (2.8%), and more held layers by 0.11 eV (7.6%), where the percentages are of those energies' mean size.", "method": "Plane-wave PAW DFT in our DFT code. rev-vdW-DF2 made the structures and vibrations, from starts that learned potentials proposed, and r²SCAN+rVV10, optB88-vdW and RPBE are single points on those structures. optB88-vdW is close kin to rev-vdW-DF2, so their agreement shows little, and RPBE has no dispersion, so it binds large fragments too weakly. A star marks what is adsorbed. Each fragment is alone in its cell on a clean face, where a film that grows is crowded and rough. Energies are electronic, with no zero-point energy unless they say so. The slab is Al48Sc16, with its lowest 32 atoms held, in a cell of 1.16 nm² by 25 Å, with a dipole correction. Its k-mesh is 2×2 shifted for structures and 3×3 shifted for energies, which are extrapolated from a Gaussian smearing of 0.2 eV. Each energy had a search for lower electronic states. rev-vdW-DF2's also tested for a magnet, and the other methods have spin only where it found one. Wavenumbers are with the slab held still, so by the reduced mass the stretch of a bond to one of its atoms is too low, by up to about half where that atom is much the lighter. Reactants and products are each at their lowest found, and apart, from runs that aren't among those timed here. Atoms count as bonded within 1.22 times the sum of their covalent radii plus 0.1 Å, and hollows of different stacking aren't told apart.", "search": "The learned potential PET-MAD began 18 scans and 40 guesses with the bonds half made, and refined the lowest, which it also tried at 24 other places. Another learned potential climbed from 32 copies of the lowest tops. DFT tried 2 of the lowest paths, and a lower one may exist. Moves between sites and conformers are taken to be faster than the step. One calculator jumped between all these structures, which is the likely cause of any warning on its trajectory's energy.", "known_errors": ["Against 15 barriers of small molecules on Ru, Rh, Ir and NiAl, derived from measurements (three are those of functionals that match molecular beams, one of them RPBE), the mean absolute error was 0.41 eV (46% of the mean size) in rev-vdW-DF2, 0.50 (55%) in r²SCAN+rVV10, 0.35 (39%) in optB88-vdW and 0.16 (18%) in RPBE. On average rev-vdW-DF2 put the 7 from the gas 0.56 eV (77%) too low, the 5 splittings on the surface 0.29 eV (31%) too low and the 3 recombinations 0.28 eV (22%) too high. In rev-vdW-DF2, 29 differences between them of over 0.2 eV (0.87 on average) were 58% off, and 86% had the right sign. So rev-vdW-DF2 missed our pass mark (0.2 eV and 25%, with differences under 50% off and 85% right in sign). RPBE met it. Trends between faces are barely tested. No measured case had a halogen, a precursor or a large ligand, or was on Mo or a silicide.", "A random 162 steps were searched again on PET-MAD alone, about three times as hard and from another seed. In rev-vdW-DF2 its top was over 0.1 eV lower (about 14% of a typical barrier) in 24, and that much higher in 11. Only 10 of the lower ones were converged saddles that lead to the products, and those were at most 0.5 eV lower.", "As a test of the program alone, VASP made r²SCAN+rVV10 single points on the same structures for 1099 steps of smaller fragments without spin. Its barriers differed from our DFT code's by a mean 0.004 eV (0.6% of their mean size), and by at most 0.03."], "outcome": "The top is a saddle that was converged on DFT's forces, with a negative curvature along its mode. DFT relaxations from its two sides gave the structures before and after it. Those could stop at 0.05 eV/Å, so either may be a shelf and no true minimum.", "top_above_the_reactants_eV": {"rev-vdW-DF2": 1.21, "r²SCAN+rVV10": 1.24, "optB88-vdW": 1.18, "RPBE": 1.35, "range": "0.17 eV, 14% of their mean size (0.06 eV without RPBE)"}, "reaction_energy_eV": {"rev-vdW-DF2": -0.87, "r²SCAN+rVV10": -0.99, "optB88-vdW": -0.93, "RPBE": -0.74, "range": "0.25 eV, 28% of their mean size (0.12 eV without RPBE)", "signs": "agree"}, "rates": {"about": "By transition-state theory, at kT/h over the highest in free energy of the top and the two sides, with no tunnelling, diffusion or count of equivalent paths. Where two fragments meet, a constant is per site, and is to be multiplied by both coverages. The adsorbate's atoms vibrate harmonically on a rigid slab, with imaginary modes and those under 50 cm⁻¹ raised to that, which understates the entropy of what is loosely bound.", "°C": [200, 300, 400], "forward": {"rev-vdW-DF2_zero_point_change_to_the_top_eV": -0.15, "rev-vdW-DF2_prefactor_over_the_top_at_300_°C_per_s": "7.7e+12", "log10_rate_constant_per_s": {"rev-vdW-DF2": [1.5, 3.6, 5.1], "r²SCAN+rVV10": [1.2, 3.3, 4.8], "optB88-vdW": [1.9, 3.9, 5.3], "RPBE": [0.1, 2.4, 4.0], "range": [1.8, 1.5, 1.3], "range_without_RPBE": [0.7, 0.6, 0.5]}}, "backward": {"rev-vdW-DF2_zero_point_change_to_the_top_eV": -0.02, "rev-vdW-DF2_prefactor_over_the_top_at_300_°C_per_s": "6.4e+12", "log10_rate_constant_per_s": {"rev-vdW-DF2": [-9.1, -5.3, -2.6], "r²SCAN+rVV10": [-10.7, -6.6, -3.7], "optB88-vdW": [-9.5, -5.5, -2.8], "RPBE": [-9.2, -5.3, -2.6], "range": [1.6, 1.3, 1.1], "range_without_RPBE": [1.6, 1.3, 1.1]}}}, "in_rev-vdW-DF2": {"apart": {"CH3N(CH2)CH2*": "C to 1 Al and 1 Sc (×2); N to 1 Sc", "CH2*": "C to 2 Al and 1 Sc; H to 1 Sc", "CH3NCH2*": "C to 1 Al and 1 Sc; N to 1 Al and 1 Sc"}, "along_the_path": {"before": {"eV_against_the_top_on_the_structures_mesh": -0.9, "parting_C1–N4_Å": 1.5, "bonded": "C to 1 Al and 1 Sc (×2); N to 1 Al"}, "top": {"eV_against_the_top_on_the_structures_mesh": 0.0, "parting_C1–N4_Å": 2.08, "bonded": "C to 2 Al and 1 Sc; H to 1 Sc (×2); N to 1 Al; C to 1 Al and 1 Sc"}, "after": {"eV_against_the_top_on_the_structures_mesh": -1.71, "parting_C1–N4_Å": 3.04, "bonded": "C to 2 Al and 1 Sc; H to 1 Sc; N to 1 Al and 1 Sc; C to 1 Al and 1 Sc"}}, "at_the_top": {"bonds_to_the_slab_Å": {"C1–Al(s)": [2.08, 2.51], "C1–Sc(s)": [2.36], "H2–Sc(s)": [2.26], "N4–Al(s)": [1.93], "C5–Al(s)": [2.14], "C5–Sc(s)": [2.53], "H7–Sc(s)": [2.23]}, "own_bonds_Å": {"N4–C5": 1.47, "N4–C8": 1.46}, "bader_charge_e": -2.02, "bader_charges_e": {"C1": -0.85, "N4": -1.17, "C5": -0.35, "C8": 0.32}, "work_function_eV": {"clean": 4.43, "with_it": 3.84}, "d_band_centre_of_the_bonded_atoms_when_clean_eV": 1.95, "largest_move_of_a_slab_atom_Å": 0.24, "wavenumbers_cm-1": "471i 111 158 197 227 255 287 337 377 426 493 542 589 701 871 906 1033 1082 1083 1116 1188 1339 1384 1418 1424 1432 2584 2809 2867 2887 2942 2971 2988", "structure_Å": "C1 0.00 0.00 1.42; H2 0.35 0.92 1.95; H3 -0.49 -0.60 2.21; N4 1.67 -1.21 1.66; C5 1.38 -2.64 1.68; H6 0.70 -2.92 2.51; H7 2.32 -3.21 1.98; C8 2.32 -0.71 2.86; H9 1.70 -0.91 3.75; H10 2.51 0.37 2.78; H11 3.30 -1.21 3.00; Sc(s) 0.25 1.75 -0.15; Al(s) -1.23 -0.71 -0.10; Al(s) 1.89 -0.54 -0.13; Sc(s) 3.10 -3.20 -0.10; Al(s) 0.22 -3.25 -0.01"}}, "run_times": ["a search for a fragment's poses with the learned potential PET-MAD (75 atoms): 546 s on 16 vCPUs (AMD EPYC).", "a search for a step's saddles with the learned potential PET-MAD (75 atoms): 1,466 s on 16 vCPUs (AMD EPYC).", "rev-vdW-DF2 search for a saddle and its ends in our DFT code, with the learned potential PET-MAD choosing the steps (75 atoms): 441 s on 16 vCPUs (AMD EPYC).", "rev-vdW-DF2 relaxation of a slab in our DFT code (64 atoms): 17 s on 16 vCPUs (AMD EPYC).", "rev-vdW-DF2 single point on a slab in our DFT code, with a search for lower electronic states, 3 runs (64 to 75 atoms): 14 to 178 s each on 16 vCPUs (AMD EPYC).", "r²SCAN+rVV10 single point on a slab in our DFT code, with a search for lower electronic states, 2 runs (64 to 75 atoms): 59 to 96 s each on 16 vCPUs (AMD EPYC).", "optB88-vdW single point on a slab in our DFT code, with a search for lower electronic states, 2 runs (64 to 75 atoms): 23 to 37 s each on 16 vCPUs (AMD EPYC).", "RPBE single point on a slab in our DFT code, with a search for lower electronic states, 2 runs (64 to 75 atoms): 12 to 29 s each on 16 vCPUs (AMD EPYC).", "searches for saddles and their ends with a learned potential, and not DFT (75 atoms): 18 s on one shared H100.", "rev-vdW-DF2 force constants of an adsorbate by finite differences in our DFT code, 2 runs (75 atoms): 372 to 390 s each on 16 vCPUs (AMD EPYC)."]}